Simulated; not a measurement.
{"formula": "Ag5Al2F12", "space_group": "C2/m", "property": "relaxed structure and formation energy", "method": {"name": "r²SCAN", "program": "dft", "known_error": "On oxides and halides in our tests, it missed measured formation enthalpies by 0.07 eV per atom and volumes by 1% on average. Its competing phases and elements may have used any of our builds. Put on one zero, their energies agreed within 0.13 meV per atom in nine of ten, but about one magnetic run in fifty ended in another state."}, "notes": ["A learned potential took the relaxation's first steps, and DFT finished it. No distortion of lower symmetry was looked for, except any that an order of spins or orbitals brings, so the crystal may be unstable against one.", "The hull is built from a list of measured and predicted phases of these elements, in the same method. Most of those were relaxed by a learned potential and then loosely by DFT, which in a few left the potential's cell as it was.", "In our tests the cohesive energies of 22 transition metals missed by 0.4 eV per atom on average, and a compound carries its elements' errors in proportion.", "A label such as Ag1 counts that element's sites, in the structure's order.", "The formation energy is relative to fcc Ag, fcc Al and F₂ molecules.", "Our list of phases has no other structure of this formula, so none was compared.", "Its gap is called direct or indirect in the zone of the magnetic cell, which is twice as large as the crystal's primitive cell and folds its bands.", "r²SCAN can choose the wrong magnetic order, or give one to a crystal that really has none."], "caution": "Some of these results are doubtful; see the notes after them.", "values": {"formation_energy_eV_per_atom": -2.287, "energy_above_hull_meV_per_atom": 66, "cohesive_energy_eV_per_atom": 3.98, "band_gap_eV": 0.66, "gap_is_direct": false, "least_direct_gap_eV": 0.75, "density_g_per_cm3": 5.18, "volume_Å3_per_atom": 13.86, "magnetic_order": "antiferromagnetic", "kind_of_order_is_decided_in_this_method": true, "net_moment_μB_per_formula_unit": 0.0, "dimensions_of_bonding": 3, "is_polar": false, "nearest_neighbours_Å": {"Al–F": 1.75, "Ag–F": 2.13}, "neighbours": {"Ag1": "6 F (4 at 2.13 and 2 at 2.57 Å) [AgF₆ octahedron, uneven bonds, angles 81 to 99°]", "Ag2 and Ag3": "7 F at 2.38 to 2.69 Å", "Al": "6 F (2 at 1.75, 2 at 1.85 and 2 at 1.88 Å) [AlF₆ octahedron, angles 79 to 101°]", "F1": "2 Al at 1.85 Å (101° apart) and 1 Ag at 2.57 Å", "F2": "2 Al at 1.88 Å (100° apart) and 2 Ag at 2.64 and 2.69 Å", "F3": "4 Ag (1 at 2.13, 1 at 2.38 and 2 at 2.40 Å)", "F4": "1 Al at 1.75 Å and 3 Ag (1 at 2.43, 1 at 2.59 and 1 at 2.69 Å)"}, "shortest_distances_of_other_pairs_Å": {"Al–Al": 2.87, "Ag–Ag": 3.27, "Ag–Al": 3.57}, "lowest_mixture_of_other_formulas": [{"formula": "Ag2AlF5", "space_group": "Immm", "share_of_atoms": 0.842, "formation_energy_eV_per_atom": -2.545, "structure_is_from": "Alexandria"}, {"formula": "AgF2", "space_group": "Pbca", "share_of_atoms": 0.158, "formation_energy_eV_per_atom": -1.328, "structure_is_from": "the Materials Project"}], "energy_above_that_mixture_meV_per_atom": 66}, "structure": {"cell": {"a": 12.881, "b": 5.748, "c": 7.482, "beta": 108.1}, "sites": [["Ag", "2a", 0, 0, 0], ["Ag", "4i", 0.2907, 0, 0.1135], ["Ag", "4i", 0.2994, 0, 0.6808], ["Al", "4h", 0, 0.2493, 0.5], ["F", "4i", 0.0054, 0, 0.66], ["F", "4i", 0.495, 0, 0.3368], ["F", "8j", 0.132, 0.2405, 0.0616], ["F", "8j", 0.1426, 0.2568, 0.5642]], "relaxed_in": "r²SCAN", "before_relaxation": {"source": "a calculated one from the Alexandria database", "space_group": "C2/m", "cell": {"a": 13.056, "b": 5.86, "c": 7.741, "beta": 108.32}, "sites": [["Ag", "2a", 0, 0, 0], ["Ag", "4i", 0.2926, 0, 0.1088], ["Ag", "4i", 0.3002, 0, 0.6811], ["Al", "4h", 0, 0.2484, 0.5], ["F", "4i", 0.0062, 0, 0.6574], ["F", "4i", 0.494, 0, 0.34], ["F", "8j", 0.1351, 0.24, 0.0664], ["F", "8j", 0.1423, 0.2565, 0.5617]]}}, "notes_on_the_results": {"notes": ["Through its 6 F, Ag1 shares edges with 2 Ag, and corners with 8 Ag (Ag–F–Ag 131 to 137°) and 4 Al. Through its 7 F, Ag2 shares edges with 7 Ag and 2 Al, and corners with 3 Ag. Through its 7 F, Ag3 shares edges with 6 Ag and 2 Al, and corners with 3 Ag and 2 Al. Through its 6 F, Al shares edges with 4 Ag and 2 Al, and corners with 4 Ag.", "Without a U, the gap in r²SCAN of a compound with moments on an open d shell can be several times too narrow."]}, "run_times": {"relaxation_and_ground_state": ["The learned potential PET-MAD, first guess at the structure, which DFT may not use (19 atoms): 15 s on 4 vCPUs (AMD EPYC).", "r²SCAN single point, 2 runs (19 atoms): 12 s (72 k-points, light settings) and 20 s (36 k-points, spin-polarised) on 4 vCPUs (AMD EPYC).", "r²SCAN single point, 12 runs (spin-polarised): from 8 s (19 atoms, 72 k-points, light settings) to 37 s (38 atoms, 90 k-points) on 16 vCPUs (AMD EPYC), summing to 3.5 min.", "r²SCAN relaxation (19 atoms, 72 k-points, spin-polarised, 6 steps): 19 s on 16 vCPUs (AMD EPYC).", "r²SCAN single point with band energies, 2 runs (38 atoms, 90 k-points, spin-polarised): 96 s (bands at 52 k-points) and 2.4 min (bands at 156 k-points) on 16 vCPUs (AMD EPYC).", "Together these used 2.1 vCPU-hours."]}}